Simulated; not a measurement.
{"molecule": "TaCl2Br2", "what": "The cross section and rate for the ionisation of dibromodichlorotantalum by electrons, with its polarisability, in the gas", "formula": "Br2Cl2Ta", "about": "Each species is calculated as one molecule in vacuum, in its lowest form found. Molecules are chosen to fill series, and some have never been made.", "series": ["The ions of MCl2Br2, in the gas", "The ions of TaCl2X2, in the gas", "The ions of TaClₙBr2, in the gas", "The ions of TaCl₄₋ₙBrₙ, in the gas", "The ions of TaCl2Brₙ, in the gas"], "method": {"structure": "The lowest form found of the neutral, a doublet, from starts that the learned potential OrbMol-v2 proposed. It was relaxed in ωB97X-D3(BJ), in PySCF.", "cross_section": "The binary-encounter-Bethe (BEB) model of Kim and Rudd (Phys. Rev. A 50, 3954), a formula with no fitted constant, on the binding and kinetic energies of Hartree–Fock orbitals from PySCF 2.15.1. Those are in def2-TZVP. The level with the largest share (92%) of the orbital that ωB97X-D3(BJ)'s ion lacks is moved to ωB97M-V's vertical ionisation energy, as is any that lies above that, and the others keep Hartree–Fock's energies, which are often too deep. The rates depend strongly on those levels, so they're rougher than the peak. It's the total over all the ions that a collision gives, but leaves out excitation followed by autoionisation. Orbitals of like energies are listed together. Atoms beyond Ne have that basis uncontracted, and SBKJC core potentials, after Huo and Kim (Chem. Phys. Lett. 319, 576). Ionisation from those cores is left out.", "on_G₀W₀'s_levels": "The same sum, on ωB97X-D3(BJ)'s orbitals in that basis, with their binding energies from PySCF's G₀W₀ (density-fitted, by analytic continuation), and with no level moved. Each estimates a band of the photoelectron spectrum, without spin–orbit coupling, though beyond about 20 eV a real band often breaks up into satellites. Levels that DFT puts deeper than 40 eV only keep DFT's energies, and are marked so. A level's make-up is Löwdin's, in the free atoms' orbitals. Each spin has levels of its own, which only roughly stand for the ion's multiplets.", "dipole_and_polarisability": "ωB97M-V without its VV10 term, in PySCF, with all electrons in x2c-TZVPPall and diffuse functions. The polarisability is the electronic part alone, from the dipole in small static fields."}, "checks_against_measurements": ["On 1 measured peak cross section of a transition metal's compound, BEB on Hartree–Fock's levels is off by 0.30 Å² (2.0%), but that is too few to judge. BEB on G₀W₀'s levels is off by 9.7%.", "The rates, and the cross sections away from the peak, aren't checked.", "On 23 measured first photoelectron bands of transition metals' compounds (mostly closed shells), G₀W₀ is off by a mean of 0.25 eV (2.6%) and at most 0.7 eV, which passes the limit of 5% that was set beforehand. Their deeper levels aren't checked.", "On 16 measured polarisabilities (of hydrides, halides, three metallocenes and OsO4), ωB97M-V is off by a mean of 0.31 Å³ (3.6%), which passes the limit of 6% that was set beforehand, as do its trends. It had no case like this one, so this counts as unchecked."], "vertical_ionisation_energy_eV": {"ωB97M-V": 7.55, "PBE0-D3(BJ)": 7.38, "r²SCAN-D4": 7.23, "B2GP-PLYP-D3(BJ)": 7.19, "CCSD(T)": 7.3}, "Hartree–Fock_orbitals_[binding_eV,kinetic_eV,electrons]": [[9.4, 38.5, 1, "moved to the ionisation energy"], [11.7, 19.0, 2], [12.1, 19.1, 2], [12.3, 19.9, 2], [12.8, 17.5, 1], [13.1, 18.8, 1], [13.2, 21.9, 2], [13.5, 21.7, 3], [14.0, 22.6, 4], [14.3, 21.4, 2], [15.0, 26.4, 3], [15.5, 23.2, 2], [28.5, 14.3, 4], [30.0, 15.7, 4], [50.6, 46.9, 1], [52.3, 46.3, 4], [53.4, 45.9, 1], [91.0, 36.0, 2]], "BEB_cross_section_Å²": {"8 eV": 0.0495, "10 eV": 0.283, "12 eV": 0.525, "15 eV": 2.4, "20 eV": 7.0, "30 eV": 12.6, "50 eV": 16.7, "70 eV": 17.3, "100 eV": 16.5, "200 eV": 12.7, "500 eV": 7.28, "1000 eV": 4.37}, "its_peak": {"eV": 68, "Å²": 17.3}, "BEB_rate_coefficient_for_Maxwellian_electrons_m³_per_s": {"kT = 2 eV": {"value": 4.9e-16, "with_the_methods'_highest_and_lowest_ionisation_energies": [4.9e-16, 5.7e-16]}, "kT = 3 eV": {"value": 3.7e-15, "with_the_methods'_highest_and_lowest_ionisation_energies": [3.7e-15, 4e-15]}, "kT = 5 eV": {"value": 2.4e-14, "with_the_methods'_highest_and_lowest_ionisation_energies": [2.4e-14, 2.5e-14]}, "kT = 10 eV": {"value": 1.3e-13, "with_the_methods'_highest_and_lowest_ionisation_energies": [1.3e-13, 1.3e-13]}}, "on_G₀W₀'s_levels": {"G₀W₀_levels_[binding_eV,kinetic_eV,electrons,make-up]": [[7.4, 39.8, 1, "58% Ta 5d, 21% Br 4p"], [11.0, 19.4, 2, "92% Br 4p"], [11.4, 20.3, 3, "70% Br 4p, 27% Cl 3p"], [11.6, 20.5, 1, "65% Br 4p, 34% Cl 3p"], [12.1, 18.2, 2, "76% Br 4p"], [12.3, 21.5, 2, "66% Cl 3p, 30% Br 4p"], [12.6, 21.7, 3, "52% Cl 3p, 41% Br 4p"], [12.9, 23.0, 2, "52% Br 4p, 26% Cl 3p"], [13.0, 23.2, 3, "49% Cl 3p, 27% Br 4p"], [13.3, 22.3, 2, "68% Cl 3p, 23% Ta 5d"], [13.8, 27.4, 2, "72% Cl 3p"], [14.3, 22.7, 2, "64% Cl 3p"], [24.2, 14.6, 4, "88% Br 4s"], [25.1, 15.6, 4, "86% Cl 3s"], [46.7, 46.4, 3, "98% Ta 5p", "DFT's"], [47.4, 46.2, 3, "98% Ta 5p", "DFT's"], [81.5, 36.5, 2, "98% Ta 5s", "DFT's"]], "BEB_cross_section_Å²": {"8 eV": 0.0731, "10 eV": 0.314, "12 eV": 0.787, "15 eV": 3.77, "20 eV": 8.95, "30 eV": 15.1, "50 eV": 19.4, "70 eV": 19.8, "100 eV": 18.7, "200 eV": 14.2, "500 eV": 8.08, "1000 eV": 4.83}, "its_peak": {"eV": 64, "Å²": 19.9}, "BEB_rate_coefficient_for_Maxwellian_electrons_m³_per_s": {"kT = 2 eV": 6.8e-16, "kT = 3 eV": 5.1e-15, "kT = 5 eV": 3.2e-14, "kT = 10 eV": 1.5e-13}, "agreement": "Its first level, at 7.37 eV, is 2% below ωB97M-V's vertical ionisation energy without its spin–orbit shift. Its peak is 15% above that on Hartree–Fock's levels, and its rate at kT = 3 eV is 37% above theirs."}, "in_ωB97M-V": {"dipole_moment_D": 0.14, "mean_polarisability_Å³": 17.2}, "atoms_in_ωB97X-D3(BJ)_Å": "Ta 0.000 0.000 0.000; Cl -0.399 1.832 -1.284; Cl -1.052 0.444 1.964; Br 2.260 -0.563 0.643; Br -0.716 -1.860 -1.366", "run_times": ["ωB97X-D3(BJ) relaxations of a neutral species, with its vibrations, and its single points in four functionals and with spin–orbit coupling, and its ions at that structure, its Hartree–Fock orbitals and its dipole in small fields, in PySCF (5 atoms): 1,152 s on 8 vCPUs (AMD EPYC).", "ωB97X-D3(BJ) single points of a neutral and its cation, with the neutral's Hartree–Fock orbitals and G0W0 levels, in PySCF (5 atoms): 178 s on 8 vCPUs (Intel Xeon)."]}